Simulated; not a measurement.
{"formula": "TiVIr6", "space_group": "P4/mmm", "property": "Bader charges", "method": {"name": "r²SCAN, with Bader's analysis of the density", "program": "our DFT code", "known_error": "In our tests on over 100 crystals, our DFT code's and VASP's mean charges of an element differed by 0.01 e in the median, and by about 0.3 e at most, in perchlorates, where our DFT code's match a calculation with all the electrons."}, "notes": ["A Bader charge is not an oxidation state: in a salt it's usually smaller, and in an alloy it also counts how the atoms share the space.", "Our own script averages the atoms' charges, and gives any maximum of the density on a bond between two like atoms of a non-metal or metalloid to those atoms.", "Electrons between the atoms, as in an electride, count as an atom's unless the density has a maximum there.", "The values leave out spin–orbit coupling."], "values": {"mean_charges_e": {"Ti": 1.64, "V": 1.42, "Ir": -0.51}, "mean_basin_volumes_Å3": {"Ti": 8.3, "V": 8.4, "Ir": 15.9}}, "structure": {"cell": {"a": 5.418, "c": 3.828}, "sites": [["Ti", "1a", 0, 0, 0], ["V", "1c", 0.5, 0.5, 0], ["Ir", "2f", 0, 0.5, 0], ["Ir", "4k", 0.2537, 0.2537, 0.5]], "relaxed_in": "r²SCAN", "starting_structure": "a calculated one from the Alexandria database"}, "ground_state": {"method": "r²SCAN", "program": "our DFT code", "energy_above_hull_meV_per_atom": 0, "magnetic_order": "none"}, "run_times": {"this_property": ["Our DFT code, r²SCAN single point with Bader charges (8 atoms, 784 k-points): 23 s on 4 vCPUs (Intel Xeon)."]}}